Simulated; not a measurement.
{"formula": "FeCoIr6", "space_group": "P4/mmm", "property": "plasma frequency and Fermi velocity", "method": {"name": "r²SCAN", "program": "The DFT code and BoltzTraP2 26.3.1", "known_error": "In our tests on 28 metals, its plasma frequencies missed the measured ones by 13% in the median and were mostly too high, most of all in the magnets Fe and FeSn, at 1.7 and 2.6 times the measured."}, "notes": ["BoltzTraP2 interpolated the bands from 4212 irreducible k-points. The sums over the Fermi surface are at 300 K, without spin–orbit coupling. The plasma frequency is Drude's, unscreened. All electrons are taken to have one mean free path λ, which isn't calculated. Correlations that make electrons heavier are left out.", "These are the figures of the magnetic order that is given, and can change much with that order.", "The remaining notes are on the crystal's structure and ground state.", "r²SCAN puts the magnetic metals Cr, Fe and Co too low in energy beside many of their compounds, so one that has been made can seem unstable, most of all where that element is among its competing phases.", "r²SCAN can give a metal moments that are too large, or that the real one lacks, and can choose the wrong order."], "values": {"plasma_frequency_eV": 4.74, "rms_fermi_velocity_1e5_m_per_s": 3.88, "resistivity_times_mean_free_path_1e-16_ohm_m2": 9.46, "lowest_plasma_frequency_eV": 4.03, "highest_plasma_frequency_eV": 5.06, "resistivity_times_mean_free_path_along_best_axis_1e-16_ohm_m2": 8.5, "resistivity_times_mean_free_path_along_worst_axis_1e-16_ohm_m2": 12.2}, "structure": {"cell": {"a": 3.805, "c": 7.556}, "sites": [["Fe", "1a", 0, 0, 0], ["Co", "1b", 0, 0, 0.5], ["Ir", "1c", 0.5, 0.5, 0], ["Ir", "1d", 0.5, 0.5, 0.5], ["Ir", "4i", 0, 0.5, 0.2512]], "relaxed_in": "r²SCAN", "starting_structure": "a calculated one from the Alexandria database"}, "ground_state": {"method": "r²SCAN", "program": "dft", "energy_above_hull_meV_per_atom": 43, "magnetic_order": "antiferromagnetic"}, "notes_on_the_results": {"notes": ["The plasma frequency is 5.06 eV in the ab plane and 4.03 along c, with a root mean square of 4.74. On their own k-mesh, these sums have 0.78 states per eV and atom at the Fermi level.", "The resistivity times λ is 8.50 × 10⁻¹⁶ Ω m² in the ab plane and 12.2 along c, with a harmonic mean of 9.46."]}, "run_times": {"this_property": ["r²SCAN single point with band energies, 28 runs (16 atoms, 392 k-points, spin-polarised): from 25 s (bands at 48 k-points) to 88 s (bands at 320 k-points) on 16 vCPUs (AMD EPYC), summing to 29 min.", "BoltzTraP2, band interpolation and Boltzmann transport, 5 runs (16 atoms): from 7 s (34 bands, 48 irreducible k-points) to 35 s (36 bands, 1,521 irreducible k-points) on 4 vCPUs (AMD EPYC), summing to 74 s.", "BoltzTraP2, band interpolation and Boltzmann transport (16 atoms, 36 bands, 4,212 irreducible k-points): 2.8 min on 32 vCPUs (AMD EPYC).", "Together these used 9.3 vCPU-hours."]}}